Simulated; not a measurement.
{"formula": "SrLa2Te4", "space_group": "Cmcm", "property": "dielectric response", "method": {"name": "r²SCAN perturbation theory for the field, and r²SCAN+rVV10 finite displacements for the vibrations, at 0 K", "program": "dft", "known_error": "In our tests against measurements, in r²SCAN, electronic permittivities of main-group and closed-shell compounds were typically 4% too high (65 crystals)."}, "notes": ["In our tests on crystals that have gaps under 1.5 eV and no Pb or Bi, the electronic permittivity was up to 40% off.", "The indices and the reflectance, at normal incidence, hold well below the gap and above the vibrations, and the polarisability is by Clausius and Mossotti's relation. A single permittivity is a mean over directions, and the single index and the reflectance follow from the mean electronic permittivity. The principal indices are listed lowest first, and the birefringence is their spread.", "Tensors have x along a and y in the plane of a and b, and a Born tensor is that of the atom at its site's listed position, with a row for each direction of the field. An element's sites are numbered in the structure's order.", "The listed frequencies are harmonic, at Γ and transverse, with each degenerate set given once, and a negative one is imaginary. Stability away from Γ wasn't calculated.", "The values leave out spin–orbit coupling.", "The remaining notes are on the crystal's structure and ground state.", "Without spin–orbit coupling, a narrow gap in r²SCAN+rVV10 of a compound of Sb, Te, Hg or Tl can be too wide as well as too narrow.", "With spin–orbit coupling a gap in r²SCAN+rVV10 is usually too narrow, so it needn't be nearer the real one than the gap without."], "caution": "Some of these results are doubtful; see the notes after them.", "values": {"static_permittivity": null, "electronic_permittivity": 7.2, "ionic_permittivity": null, "refractive_index": 2.68, "principal_refractive_indices": [2.657, 2.683, 2.707], "birefringence": 0.05, "reflectance_below_the_gap": 0.209, "electronic_polarisability_Å3_per_formula_unit": 42.9, "static_permittivity_tensor": null, "electronic_permittivity_tensor": [[7.33, 0, 0], [0, 7.2, 0], [0, 0, 7.06]], "born_charges_e": [{"site": "Sr", "mean": 2.7, "tensor": [[2.73, 0, 0], [0, 2.78, 0], [0, 0, 2.6]]}, {"site": "La", "mean": 4.05, "tensor": [[4.37, 0, 0], [0, 4.03, 0.38], [0, 0.45, 3.76]]}, {"site": "Te1", "mean": -2.88, "tensor": [[-3.75, 0, 0], [0, -3.07, 0.83], [0, 0.9, -1.82]]}, {"site": "Te2", "mean": -2.73, "tensor": [[-1.68, 0, 0], [0, -2.56, 0], [0, 0, -3.94]]}, {"site": "Te3", "mean": -2.6, "tensor": [[-3.02, 0, 0], [0, -2.6, -0.05], [0, -0.22, -2.18]]}], "infrared_active_frequencies_cm-1": [-18, 37, 46, 46, 60, 74, 86, 96, 96, 113, 114, 116, 119, 121, 123, 135, 138, 158], "permittivity_that_each_adds": null, "other_optical_frequencies_cm-1": [25, 38, 47, 51, 62, 64, 65, 75, 90, 98, 101, 102, 103, 107, 117, 117, 119, 129, 141, 151, 158], "highest_polar_longitudinal_frequency_cm-1": 173}, "structure": {"cell": {"a": 4.563, "b": 15.027, "c": 15.546}, "sites": [["Sr", "4c", 0, 0.1147, 0.25], ["La", "8f", 0, 0.3655, 0.0701], ["Te", "4a", 0, 0, 0], ["Te", "4c", 0, 0.4587, 0.25], ["Te", "8f", 0, 0.2745, 0.6204]], "relaxed_in": "r²SCAN+rVV10", "starting_structure": "a calculated one from the Alexandria database"}, "ground_state": {"method": "r²SCAN+rVV10", "program": "dft", "energy_above_hull_meV_per_atom": 75, "magnetic_order": "none"}, "notes_on_the_results": {"notes": ["The least direct gap is only 1.32 eV in r²SCAN+rVV10, whose gaps are usually too narrow, so the electronic permittivity and the figures that grow with it may be too large. In our tests r²SCAN's ε∞ was 7% above measurement in GaAs, but 29% in Cu₂O, whose band edge has d states.", "The static permittivity is too unsure to count as a result. A polar vibration, at 18i cm⁻¹, is too near zero to tell whether the crystal would distort, since for such a vibration a real frequency under 20 cm⁻¹ can't be told from an imaginary one. From the electrons and the real vibrations alone, the static permittivity would be 16.2 along a, 16.1 along b and 15.4 along c, with a mean of 15.9. That leaves out a polar vibration that came out imaginary or at zero, so a real crystal's value may be far higher for a field along that vibration's dipole.", "The lowest optical vibration's kinetic energy is 62% Te, 19% Sr and 18% La, and the highest one's 59% Te and 36% La.", "By site, the lowest vibration's kinetic energy is 42% Te1, 19% Sr, 18% Te3 and 18% La.", "The structure's symmetry forbids piezoelectricity.", "The remaining notes are on the crystal's structure and ground state.", "The crystal lies 75 meV per atom above another structure of this formula, one built by analogy in space group I-42d."]}, "run_times": {"this_property": ["r²SCAN+rVV10 finite-difference Γ-point phonons with their ground state, 2 runs (14 atoms): 3.7 min (48 k-points) and 36 min (192 k-points) on 16 vCPUs (Intel Xeon).", "r²SCAN DFPT permittivity and Born charges with their ground state (14 atoms, 48 k-points, further k-points of its own for the field's response): 5.7 min on 16 vCPUs (Intel Xeon).", "Together these used 12 vCPU-hours."]}}